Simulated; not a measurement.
{"formula": "Ba2AlSbSe5", "space_group": "Cmc2_1", "property": "refractive index and optical absorption", "method": {"name": "r²SCAN+rVV10 by independent particles, moved to HSE06's gap, without excitons, local fields, phonons or spin–orbit coupling", "program": "dft", "known_error": "In our tests on 54 crystals with direct gaps over 1.2 eV, it missed the refractive index measured below the gap by 3% on average, while Abbe numbers were about a quarter too high, and absorption near the edge was often only half the measured."}, "notes": ["If p, d or f levels of Sb form a band edge, spin–orbit coupling mixes them, which can brighten a weak or forbidden transition, though not one that parity forbids, and can shrink the spread between polarisations.", "The onsets share the error of HSE06's gap. In our tests on 150 semiconductors to which it gave 1 to 4 eV, HSE06 missed the measured gap by 0.3 eV on average, and was up to about 1 eV too narrow in ionic ones.", "Coordinates of k are in the reciprocal axes of the conventional cell.", "The remaining notes are on the crystal's structure and ground state.", "The gap in r²SCAN+rVV10 is typically 20 to 30% too narrow, by our tests."], "caution": "Some of these results are doubtful; see the notes after them.", "values": {"refractive_index_at_long_wavelengths": 2.71, "electronic_permittivity": 7.36, "refractive_index_at_589_nm": 3.08, "refractive_index_at_589_nm_by_polarisation": {"along a": 3.22, "along b": 2.94, "along c": 3.07}, "birefringence_at_long_wavelengths": 0.173, "birefringence_at_589_nm": 0.281, "abbe_number": null, "onset_of_direct_absorption_at_1_per_μm_eV": 2.3, "onset_above_band_gap_eV": 0.38, "onset_of_direct_absorption_at_10_per_μm_eV": 2.8, "direct_absorption_at_589_nm_per_μm": 0, "efficiency_of_an_ideal_solar_cell_0.5_μm_thick_by_direct_absorption_percent": 13.5}, "structure": {"cell": {"a": 4.199, "b": 18.597, "c": 13.451}, "sites": [["Ba", "4a", 0, 0.1157, 0], ["Ba", "4a", 0, 0.1297, 0.3587], ["Al", "4a", 0, 0.4472, 0.2663], ["Sb", "4a", 0, 0.2039, 0.6548], ["Se", "4a", 0, 0.0251, 0.6747], ["Se", "4a", 0, 0.291, 0.0149], ["Se", "4a", 0, 0.3207, 0.3102], ["Se", "4a", 0, 0.3435, 0.6776], ["Se", "4a", 0, 0.494, 0.9211]], "relaxed_in": "r²SCAN+rVV10", "starting_structure": "a calculated one from the Alexandria database"}, "ground_state": {"method": "r²SCAN+rVV10", "program": "dft", "energy_above_hull_meV_per_atom": 13, "magnetic_order": "none"}, "notes_on_the_results": {"notes": ["Every transition is moved up by 0.34 eV, which makes the least direct gap 2.23 eV, as in HSE06. The band gap in HSE06 is 1.92 eV, and without phonons nothing is absorbed between the two.", "The transition across r²SCAN+rVV10's least direct gap, at a point near k = (0, 0.83, 0), is weak: its Kane energy 2|p|²/m is 0.23 eV, as a mean over polarisations (0.00 along a, 0.00 along b and 0.69 along c). The first transition at that point whose mean Kane energy is 1 eV or more lies 0.78 eV higher.", "Some polarisation reaches 1 per μm at 2.23 eV, and at 2.54 eV all of them do, a spread of 0.30 eV. By axis, it is first reached at 2.54 eV along a, 2.37 eV along b and 2.23 eV along c.", "Up to 9 eV, the mean ε₂, smoothed, has peaks of 10 at 4.5 eV and 8.0 at 6.6 eV.", "The mean index rises by 0.3914 from 656 to 486 nm, for an Abbe number of 5.3, which doesn't count, since the crystal absorbs at or near those wavelengths.", "Sunlight (AM1.5G) offers 16.6 mA/cm² above the band gap of 1.92 eV, of which a film 500 nm thick on a mirror, with no reflection at its front, absorbs 9.1 by direct transitions. With only the radiative loss of a perfect absorber with that gap, a film's efficiency would be 13.5%. With so indirect a gap a real film also absorbs with a phonon's help, as silicon does, and could be far more efficient.", "Spin–orbit coupling, which is left out, narrows the least direct gap by 0.11 eV, and may move the onsets by as much."]}, "run_times": {"this_property": ["HSE06 single point with band energies (18 atoms, 20 k-points, bands at 5 k-points): 1.9 min on 16 vCPUs (AMD EPYC).", "r²SCAN+rVV10 single point with independent-particle optics, 2 runs (18 atoms, 40 k-points): 88 s (1 k-point for the optics, 54 empty bands) and 21 min (113 empty bands) on 4 vCPUs (AMD EPYC).", "Together these used 2.0 vCPU-hours."]}}